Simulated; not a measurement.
{"formula": "HfSiTe4", "space_group": "Cmc2_1", "property": "surface energy and band edges", "of": {"face": "(0 4 1)", "terminations": ["half a plane of Te, with Te at 0.66 Å, Si (out of SiTe) at 0.82 Å, Te at 0.95 Å and HfSiTe at 2.11 Å beneath it as cut", "Te, with Te (out of SiTe) at 0.40 Å, half a plane of Te at 1.31 Å and Hf at 1.90 Å beneath it as cut"]}, "method": {"name": "r²SCAN+rVV10 on a slab", "program": "dft"}, "notes": ["The cut isn't flat, but goes round some atoms.", "The cut breaks 1.1 Hf–Si (2.77 Å) bonds per nm², for the two new faces together.", "The slab's two sides differ, so its energy and stress are their means, and any pair of numbers is in the order of the terminations.", "The slab is bare and stoichiometric. A learned potential (PET-OMat) chose its cut.", "The values leave out spin–orbit coupling.", "The remaining notes are on the crystal's structure and ground state.", "Without spin–orbit coupling, a narrow gap in r²SCAN+rVV10 of a compound of Sb, Te, Hg or Tl can be too wide as well as too narrow."], "caution": "Some of these results are doubtful; see the notes after them.", "values": {"mean_surface_energy_J_per_m2": null, "ionisation_energy_eV": null, "electron_affinity_eV": null}, "structure": {"cell": {"a": 3.967, "b": 16.056, "c": 10.93}, "sites": [["Hf", "4a", 0, 0.1551, 0], ["Si", "4a", 0, 0.2691, 0.1898], ["Te", "4a", 0, 0.1258, 0.7224], ["Te", "4a", 0, 0.2206, 0.4184], ["Te", "4a", 0, 0.3976, 0.6871], ["Te", "4a", 0, 0.4793, 0.4669]], "relaxed_in": "r²SCAN+rVV10", "starting_structure": "a calculated one from the Alexandria database", "slab": {"atoms": 60, "thickness_A": 18.8, "surface_cell": {"a": 3.97, "b": 23.37, "gamma": 85.1}}}, "ground_state": {"method": "r²SCAN+rVV10", "program": "dft", "energy_above_hull_meV_per_atom": 31, "magnetic_order": "none"}, "notes_on_the_results": {"notes": ["As cut, the slab has an electric field inside, from a polar cut or from charge that passes between its sides, and it wasn't relaxed. Another termination of this face needn't have one. Such a field tilts a slab's levels, and makes its energy depend on its thickness. So its figures are unreliable, and none is given as a value."], "on_the_method": {"known_error": "None applies, since it gives no value."}}, "run_times": {"this_property": ["The learned potential PET-OMat, first guess at the structure, which DFT may not use (12 atoms): 6 s on 4 vCPUs (AMD EPYC).", "The learned potential PET-OMat, screening and relaxations of candidate slabs, 2 runs (at most 128 atoms): 81 s (1 face) and 3.1 min (14 faces) on 16 vCPUs (Intel Xeon).", "r²SCAN+rVV10 relaxation in a fixed cell, 2 runs (18 k-points, cell with vacuum): 25 s (24 atoms, 5 steps) and 84 s (36 atoms, 4 steps) on 16 vCPUs (Intel Xeon).", "r²SCAN+rVV10 single point, 5 runs: from 53 s (36 atoms, 24 k-points, cell with vacuum) to 8.7 min (60 atoms, 42 k-points, cell with vacuum) on 16 vCPUs (Intel Xeon), summing to 18 min.", "r²SCAN+rVV10 single point, 3 runs: from 61 s (12 atoms, 120 k-points) to 2.1 min (12 atoms, 144 k-points) on 4 vCPUs (Intel Xeon), summing to 4.3 min.", "r²SCAN+rVV10 single point with band energies (36 atoms, 24 k-points, bands at 21 k-points, cell with vacuum): 49 s on 16 vCPUs (AMD EPYC).", "r²SCAN+rVV10 single point with band energies (12 atoms, 81 k-points, bands at 1 k-point): 42 s on 4 vCPUs (Intel Xeon).", "HSE06 single point with band energies (12 atoms, 81 k-points, bands at 4 k-points): 85 s on 16 vCPUs (AMD EPYC).", "HSE06 single point (24 atoms, 10 k-points, cell with vacuum): 2.4 min on 16 vCPUs (Intel Xeon).", "Together these used 8.1 vCPU-hours.", "These runs were for 2 cuts of its faces together."]}}